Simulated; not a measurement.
{"series": "XPS lines: The electrode's outermost Ti site at interface 1, in a stack of orthorhombic Hf₀.₅Zr₀.₅O₂ between TiN(111) electrodes with 5.6 more O per nm², by what takes it", "what_changes": "what takes it. The atom with the hole differs too, as each member says", "about": "These values are gathered from the members' own records, and the series may have further members that aren't given here. A pair of members is compared in the methods that have both. The methods disagree on it if two put it in opposite orders, each by more than any stated margin, and it's otherwise too close to tell if one is within that margin. Signs are counted likewise. A percentage is null where the mean size is within the margin. Agreement between methods doesn't show that they're right.", "quantities": [{"quantity": "the change that the defect makes in an atom's N 1s binding energy, in eV", "methods_and_checks": ["XPS binding energies by ΔSCF in VASP 6.6.1, with plane waves to 420 eV and PAW potentials, in the meta-GGA r²SCAN, the meta-GGA LAK and the GGA PBEsol, each self-consistent. A binding energy is the total energy with one core electron taken from one atom, less the ground state's, with the atoms held. The valence electrons relax about the hole. The hole is spherical and has no spin, and the other core electrons are frozen, so there are no multiplets, spin–orbit splittings, satellites or widths. The structures were relaxed beforehand in our DFT code's r²SCAN. The runs have the one k-point (¼, ¼, 0), 0.2 eV of Gaussian smearing and no spin. The electron goes to the Fermi level, so the cell stays neutral. The hole's periodic images are removed by this study's own model of a Gaussian charge between grounded plates, with the oxide's calculated optical permittivity. The metal's electrons screen the hole, partly on its own atom, whose gain is counted in the bands within about 1 eV of the Fermi level. Holes are made only in the metal and within about 5.5 Å of it, since in so small a cell a further one and its images can pull the oxide's conduction band down to the Fermi level. The defect has the lowest form that a search found near its site, from starts that were built by rule or proposed by learned potentials. It's named as it was built, and its bonds show what it became. Only a few of the added and near atoms have a hole. Most near ones were picked for a bond to an added atom or for the largest change of their potential in our DFT code, so they aren't typical. The Fermi level sets its charge. Its own images are removed by that model too, with the static permittivity and a charge that is fitted to the far atoms' levels. Each binding energy is calculated as a difference from the same line in a gas, and put on an absolute scale by the measured N 1s at 405.56 eV in NH₃ (as given in Huang, J. Chem. Theory Comput., 20, 7990, 2024). A shift uses no measured value. Against measurements, this study's HSE06 values (r²SCAN's at metals) were off on average by 0.32 eV (28.4%) in 55 shifts of atoms at interfaces or defects (with the right sign in 50 of the 51 of 0.3 eV or more), 0.33 eV (12.1%) in 16 shifts between layers (with the right sign in 16 of the 16 of 0.3 eV or more) and 0.42 eV (42% of a typical shift of 1 eV) in 38 lines counted from another element's or from a metal's Fermi level. Our marks are 25% with nine right signs in ten for each of the first two groups, and 0.5 eV for the third. By those, the first misses. Without GeO₂'s values, whose miss led us to change Ge's PAW file, the first group was 0.29 eV (26.6%) off, and the first misses. 49 more measured values have no calculated one. A measured peak's assignment to a bonding is itself often inferred, and some were measured on another shell, as Ga's and Ge's 3d. As a test of the frozen core, HSE06's shifts between gas molecules were set against all-electron ΔSCF in PySCF: N 1s was, on average over 5 shifts, 0.07 eV (2%) off. Each value is one atom's, in one small model, and atoms of one bonding differ by a few tenths of an eV in a glass. The core is frozen but for the hole."], "members": [{"member": "Al in place of Ti (built at Ti121), in the electrode's outer plane at interface 1: N101, bonded to the added Al, with bonds to five Ti and one Al", "r²SCAN": -0.25, "LAK": -0.24, "PBEsol": -0.25}, {"member": "La in place of Ti (built at Ti121), 0.3 Å outside the electrode's outer plane at interface 1: N104, bonded to the added La, with bonds to five Ti and one La", "r²SCAN": -0.61, "LAK": -0.63, "PBEsol": -0.57}, {"member": "La in place of Ti (built at Ti121), 0.3 Å outside the electrode's outer plane at interface 1: N120, bonded to the added La, with bonds to five Ti and one La", "r²SCAN": -0.54, "LAK": -0.57, "PBEsol": -0.51}, {"member": "Si in place of Ti (built at Ti121), in the electrode's outer plane at interface 1: N120, bonded to the added Si, with bonds to five Ti and one Si", "r²SCAN": -0.13, "LAK": -0.1, "PBEsol": -0.15}, {"member": "a vacancy of Ti (built at Ti121), in the electrode's outer plane at interface 1: N101, 2.1 Å from the defect's centre, with bonds to five Ti", "r²SCAN": -0.68, "LAK": -0.69, "PBEsol": -0.67}, {"member": "a vacancy of Ti (built at Ti121), in the electrode's outer plane at interface 1: N104, 2.1 Å from the defect's centre, with bonds to five Ti", "r²SCAN": -0.66, "LAK": -0.67, "PBEsol": -0.65}], "agreement": {"margin": 0.1, "all methods": {"on_each_member's_sign": {"agree": 5, "disagree": 0, "too_close_to_tell": 1}, "on_each_pair's_order": {"agree": 9, "disagree": 0, "too_close_to_tell": 6}}, "LAK against r²SCAN": {"on_each_member's_sign": {"agree": 5, "disagree": 0, "too_close_to_tell": 1}, "on_each_pair's_order": {"agree": 10, "disagree": 0, "too_close_to_tell": 5}, "mean_difference": -0.005, "mean_absolute_difference_as_percent_of_the_mean_size": 3.8, "mean_absolute_difference_in_changes_between_members_as_percent_of_their_mean_size": 9.6}, "PBEsol against r²SCAN": {"on_each_member's_sign": {"agree": 6, "disagree": 0}, "on_each_pair's_order": {"agree": 10, "disagree": 0, "too_close_to_tell": 5}, "mean_difference": 0.0117, "mean_absolute_difference_as_percent_of_the_mean_size": 3.8, "mean_absolute_difference_in_changes_between_members_as_percent_of_their_mean_size": 9.6}}}, {"quantity": "the change that the defect makes in an atom's O 1s binding energy, in eV", "methods_and_checks": ["XPS binding energies by ΔSCF in VASP 6.6.1, with plane waves to 420 eV and PAW potentials, in the meta-GGA r²SCAN, the meta-GGA LAK and the GGA PBEsol, each self-consistent. A binding energy is the total energy with one core electron taken from one atom, less the ground state's, with the atoms held. The valence electrons relax about the hole. The hole is spherical and has no spin, and the other core electrons are frozen, so there are no multiplets, spin–orbit splittings, satellites or widths. The structures were relaxed beforehand in our DFT code's r²SCAN. The runs have the one k-point (¼, ¼, 0), 0.2 eV of Gaussian smearing and no spin. The electron goes to the Fermi level, so the cell stays neutral. The hole's periodic images are removed by this study's own model of a Gaussian charge between grounded plates, with the oxide's calculated optical permittivity. The metal's electrons screen the hole, partly on its own atom, whose gain is counted in the bands within about 1 eV of the Fermi level. Holes are made only in the metal and within about 5.5 Å of it, since in so small a cell a further one and its images can pull the oxide's conduction band down to the Fermi level. The defect has the lowest form that a search found near its site, from starts that were built by rule or proposed by learned potentials. It's named as it was built, and its bonds show what it became. Only a few of the added and near atoms have a hole. Most near ones were picked for a bond to an added atom or for the largest change of their potential in our DFT code, so they aren't typical. The Fermi level sets its charge. Its own images are removed by that model too, with the static permittivity and a charge that is fitted to the far atoms' levels. Each binding energy is calculated as a difference from the same line in a gas, and put on an absolute scale by the measured O 1s at 539.9 eV in H₂O (as given in Huang, J. Chem. Theory Comput., 20, 7990, 2024). A shift uses no measured value. Against measurements, this study's HSE06 values (r²SCAN's at metals) were off on average by 0.32 eV (28.4%) in 55 shifts of atoms at interfaces or defects (with the right sign in 50 of the 51 of 0.3 eV or more), 0.33 eV (12.1%) in 16 shifts between layers (with the right sign in 16 of the 16 of 0.3 eV or more) and 0.42 eV (42% of a typical shift of 1 eV) in 38 lines counted from another element's or from a metal's Fermi level. Our marks are 25% with nine right signs in ten for each of the first two groups, and 0.5 eV for the third. By those, the first misses. Without GeO₂'s values, whose miss led us to change Ge's PAW file, the first group was 0.29 eV (26.6%) off, and the first misses. 49 more measured values have no calculated one. A measured peak's assignment to a bonding is itself often inferred, and some were measured on another shell, as Ga's and Ge's 3d. Of the shifts in the first two groups, O's 12 were 0.50 eV (32.1%) off. As a test of the frozen core, HSE06's shifts between gas molecules were set against all-electron ΔSCF in PySCF: O 1s was, on average over 15 shifts, 0.02 eV (1%) off. Each value is one atom's, in one small model, and atoms of one bonding differ by a few tenths of an eV in a glass. The core is frozen but for the hole."], "members": [{"member": "Al in place of Ti (built at Ti121), in the electrode's outer plane at interface 1: O142, bonded to the added Al, with bonds to two Hf, two Ti and one Al", "r²SCAN": 0.06, "LAK": 0.06, "PBEsol": 0.05}, {"member": "La in place of Ti (built at Ti121), 0.3 Å outside the electrode's outer plane at interface 1: O363, bonded to the added La, with bonds to two Hf, two Ti and one La", "r²SCAN": -0.52, "LAK": -0.58, "PBEsol": -0.42}, {"member": "Si in place of Ti (built at Ti121), in the electrode's outer plane at interface 1: O143, bonded to the added Si, with bonds to two Hf, two Ti and one Si", "r²SCAN": 0.43, "LAK": 0.45, "PBEsol": 0.38}, {"member": "a vacancy of Ti (built at Ti121), in the electrode's outer plane at interface 1: O143, 2.3 Å from the defect's centre, with bonds to two Hf and two Ti", "r²SCAN": -0.48, "LAK": -0.47, "PBEsol": -0.46}], "agreement": {"margin": 0.1, "all methods": {"on_each_member's_sign": {"agree": 3, "disagree": 0, "too_close_to_tell": 1}, "on_each_pair's_order": {"agree": 5, "disagree": 0, "too_close_to_tell": 1}}, "LAK against r²SCAN": {"on_each_member's_sign": {"agree": 3, "disagree": 0, "too_close_to_tell": 1}, "on_each_pair's_order": {"agree": 5, "disagree": 0, "too_close_to_tell": 1}, "mean_difference": -0.0075, "mean_absolute_difference_as_percent_of_the_mean_size": 6.0, "mean_absolute_difference_in_changes_between_members_as_percent_of_their_mean_size": 7.4}, "PBEsol against r²SCAN": {"on_each_member's_sign": {"agree": 3, "disagree": 0, "too_close_to_tell": 1}, "on_each_pair's_order": {"agree": 5, "disagree": 0, "too_close_to_tell": 1}, "mean_difference": 0.015, "mean_absolute_difference_as_percent_of_the_mean_size": 12.1, "mean_absolute_difference_in_changes_between_members_as_percent_of_their_mean_size": 14.2}}}]}